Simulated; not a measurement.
{"formula": "Li4CrRhO6", "space_group": "P1", "property": "band gap", "method": {"name": "HSE06, without phonons or spin–orbit coupling", "program": "dft", "known_error": "In our tests on 44 magnetic insulators of 3d metals, HSE06 missed the measured gap, mostly an edge of absorption, by 0.7 eV on average, and was usually too wide."}, "notes": ["Whether the gap is direct is judged in the zone of the magnetic cell, which is twice as large as the crystal's primitive cell and folds its bands.", "An atomic sphere holds only a third to three quarters of a 4d or 5d ion's spin.", "The remaining notes are on the crystal's structure and ground state.", "r²SCAN+U can choose the wrong magnetic order, or give one to a crystal that really has none.", "With a U, an order of the d orbitals can distort a crystal far more than it really does."], "caution": "Some of these results are doubtful; see the notes after them.", "values": {"band_gap_eV": 1.78, "gap_type": "indirect", "least_direct_gap_eV": 1.86, "sizes_of_the_largest_moments_within_atomic_spheres_μB": {"Cr": 1.7, "Rh": 0.57}}, "structure": {"cell": {"a": 5.006, "b": 5.019, "c": 5.036, "alpha": 70.51, "beta": 80.36, "gamma": 60.82}, "sites": [["Li", "1a", 0, 0, 0], ["Li", "1a", 0.0018, 0.4961, 0.5027], ["Li", "1a", 0.329, 0.3222, 0.0045], ["Li", "1a", 0.6789, 0.6643, 0.0011], ["Cr", "1a", 0.3313, 0.823, 0.503], ["Rh", "1a", 0.6724, 0.167, 0.5026], ["O", "1a", 0.0084, 0.2185, 0.2673], ["O", "1a", 0.0171, 0.7661, 0.7358], ["O", "1a", 0.3498, 0.0638, 0.7286], ["O", "1a", 0.3503, 0.5889, 0.2758], ["O", "1a", 0.6463, 0.4223, 0.7356], ["O", "1a", 0.6465, 0.919, 0.2763]], "relaxed_in": "r²SCAN+U (U = 1 eV on Cr)", "starting_structure": "a calculated one from the Open Quantum Materials Database"}, "ground_state": {"method": "r²SCAN+U", "program": "dft", "energy_above_hull_meV_per_atom": 22, "band_gap_eV": 0.3, "magnetic_order": "antiferromagnetic"}, "notes_on_the_results": {"notes": ["HSE06 can hold up moments and open a false gap in a compound of a 4d or 5d metal that is really a metal, as many ruthenates and molybdates are.", "The remaining notes are on the crystal's structure and ground state.", "The crystal's relaxation began in space group C2 with 12 atoms in the primitive cell, and didn't keep that symmetry.", "Against the structure on which the magnetic orders were first compared, the lowest one's relaxation strains the crystal by up to 1.1% and shifts atoms by up to 0.05 Å.", "The ground state leaves out spin–orbit coupling, which is strong on Rh, and can change or remove the moments, and with them the order and any gap."]}, "run_times": {"this_property": ["HSE06 single point with band energies (24 atoms, 32 k-points, bands at 6 k-points, spin-polarised): 47 s on 16 vCPUs (AMD EPYC)."]}}